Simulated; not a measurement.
{"formula": "YCo3P2", "space_group": "C2/m", "property": "electric field gradients and quadrupole couplings", "method": {"name": "r²SCAN", "program": "dft", "known_error": "In our tests on 74 crystals, none a known magnet or with a U, 83 quadrupole couplings lay typically 10% from the measured ones, but small ones can be far off, and in four salts with nearly degenerate d orbitals Fe's Mössbauer splittings were mostly 1.6 to 3 times too large."}, "notes": ["The gradients are for atoms at rest. Vzz is the tensor's principal value of largest size. A coupling is the size of eQVzz/h, for the isotope's tabulated quadrupole moment Q (Stone, IAEA, INDC(NDS)-0833, 2021). A site's number counts its element's sites in the structure's order.", "The gradients are those of the magnetic state, whose order, uneven filling of the orbitals or slight distortion can give a site a gradient or an asymmetry that the structure's symmetry forbids. Where it makes a site's atoms differ, the largest is given. An NQR line leaves out the hyperfine field of that order, which would split it.", "The remaining notes are on the crystal's structure and ground state.", "r²SCAN puts the magnetic metals Cr, Fe and Co too low in energy beside many of their compounds, so one that has been made can seem unstable, most of all where that element is among its competing phases."], "caution": "Some of these results are doubtful; see the notes after them.", "values": {"sites": {"Y1": {"Vzz_1e21_V_per_m2": -6.47, "asymmetry": 0.67}, "Y2": {"Vzz_1e21_V_per_m2": -2.67, "asymmetry": 0.8}, "Co1": {"Vzz_1e21_V_per_m2": 3.69, "asymmetry": 0.26, "Vzz_axis": "along c", "isotope": "59Co", "quadrupole_coupling_size_MHz": 37.4, "highest_NQR_line_MHz": 7.97}, "Co2": {"Vzz_1e21_V_per_m2": -1.99, "asymmetry": 0.91, "Vzz_axis": "along a (towards a neighbouring Co)", "isotope": "59Co", "quadrupole_coupling_size_MHz": 20.2, "highest_NQR_line_MHz": 3.95}, "Co3": {"Vzz_1e21_V_per_m2": -1.61, "asymmetry": 0.27, "Vzz_axis": "at 30° to its shortest bond (to P)", "isotope": "59Co", "quadrupole_coupling_size_MHz": 16.4, "highest_NQR_line_MHz": 3.48}, "Co4": {"Vzz_1e21_V_per_m2": 1.64, "asymmetry": 0.06, "Vzz_axis": "at 39° to its shortest bond (to P)", "isotope": "59Co", "quadrupole_coupling_size_MHz": 16.7, "highest_NQR_line_MHz": 3.58}, "Co5": {"Vzz_1e21_V_per_m2": -4.17, "asymmetry": 0.18, "Vzz_axis": "towards a neighbouring P", "isotope": "59Co", "quadrupole_coupling_size_MHz": 42.3, "highest_NQR_line_MHz": 9.04}, "P1": {"Vzz_1e21_V_per_m2": 0.85, "asymmetry": 0.73}, "P2": {"Vzz_1e21_V_per_m2": 1.64, "asymmetry": 0.87}, "P3": {"Vzz_1e21_V_per_m2": -2.02, "asymmetry": 0.37}}}, "structure": {"cell": {"a": 14.753, "b": 3.633, "c": 9.035, "beta": 106.8}, "sites": [["Y", "2a", 0, 0, 0], ["Y", "4i", 0.1551, 0, 0.6977], ["Co", "2d", 0, 0.5, 0.5], ["Co", "4i", 0.0476, 0, 0.3366], ["Co", "4i", 0.2179, 0, 0.3949], ["Co", "4i", 0.3222, 0, 0.034], ["Co", "4i", 0.373, 0, 0.7883], ["P", "4i", 0.1988, 0, 0.1324], ["P", "4i", 0.3596, 0, 0.5462], ["P", "4i", 0.4679, 0, 0.2245]], "relaxed_in": "r²SCAN", "starting_structure": "a calculated one from the Alexandria database"}, "ground_state": {"method": "r²SCAN", "program": "dft", "energy_above_hull_meV_per_atom": 44, "magnetic_order": "ferrimagnetic", "kind_of_order_is_decided_in_this_method": false}, "notes_on_the_results": {"notes": ["By Löwdin's projections, Co1's d orbitals hold 7.96 electrons, and dxy + dx²−y² − (dxz + dyz)/2 − dz² is +0.13, with z along the axis of Vzz; Co2's d orbitals hold 7.98 electrons, and dxy + dx²−y² − (dxz + dyz)/2 − dz² is −0.05, with z along the axis of Vzz; Co5's d orbitals hold 8.00 electrons, and dxy + dx²−y² − (dxz + dyz)/2 − dz² is −0.05, with z along the axis of Vzz. These counts move charge from anions to cations, so they compare only between sites with like neighbours, and to about 0.03 electron. A positive imbalance makes Vzz more positive, but uneven p orbitals, which aren't counted, often outweigh it.", "At Y1, Y2, P1, P2 and P3, a coarser mesh of k-points may change the gradient by up to a quarter, or by 0.04 × 10²¹ V/m² where it is small.", "Where the asymmetry is near 1, Vzz's sign and axis say little.", "The remaining notes are on the crystal's structure and ground state.", "Another structure of this formula, one from the Materials Project in space group Pmmn, lies 36 meV per atom below the crystal.", "DFT often gives a metal weak moments that the real one lacks, so this one's may not be real."]}, "run_times": {"this_property": ["r²SCAN single point with electric field gradients, 2 runs (18 atoms, spin-polarised): 2.5 min (432 k-points) and 2.9 min (960 k-points) on 16 vCPUs.", "r²SCAN single point (18 atoms, 480 k-points, spin-polarised): 4.2 min on 16 vCPUs (Intel Xeon).", "Together these used 2.6 vCPU-hours."]}}